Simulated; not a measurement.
{"formula": "HAsO3", "space_group": "P2_1/c", "property": "electric field gradients and quadrupole couplings", "method": {"name": "r²SCAN+rVV10", "program": "dft", "known_error": "In our tests on 74 crystals, 83 quadrupole couplings of various elements lay typically 10% from the measured ones, and within 25% four times in five, though small ones can be far off."}, "notes": ["The gradients are for atoms at rest. Vzz is the tensor's principal value of largest size. A coupling is the size of eQVzz/h, for the isotope's tabulated quadrupole moment Q (Stone, IAEA, INDC(NDS)-0833, 2021). A site's number counts its element's sites in the structure's order.", "Our tests had no ²H. Where water or a CH₃, NH₃ or NH₄ group turns, a measured coupling is an average, and can be far smaller.", "The remaining notes are on the crystal's structure and ground state.", "The gap in r²SCAN+rVV10 is typically 20 to 30% too narrow, by our tests."], "caution": "Some of these results are doubtful; see the notes after them.", "structure": {"cell": {"a": 6.104, "b": 8.129, "c": 5.019, "beta": 111.29}, "sites": [["H", "4e", 0.1501, 0.0736, 0.2473], ["As", "4e", 0.2553, 0.6881, 0.9087], ["O", "4e", 0.0592, 0.6974, 0.5177], ["O", "4e", 0.2437, 0.0213, 0.4306], ["O", "4e", 0.4455, 0.7044, 0.2854]], "relaxed_in": "r²SCAN+rVV10", "starting_structure": "a calculated one from the Alexandria database"}, "values": {"sites": {"H": {"Vzz_1e21_V_per_m2": 3.31, "asymmetry": 0.11, "isotope": "2H", "quadrupole_coupling_size_MHz": 0.229, "highest_NQR_line_MHz": 0.178}, "As": {"Vzz_1e21_V_per_m2": 7.91, "asymmetry": 0.51, "Vzz_axis": "at 81° to its shortest bond (to O)", "isotope": "75As", "quadrupole_coupling_size_MHz": 59.5, "highest_NQR_line_MHz": 31.0}, "O1": {"Vzz_1e21_V_per_m2": 11.5, "asymmetry": 0.91, "isotope": "17O", "quadrupole_coupling_size_MHz": 7.14, "highest_NQR_line_MHz": 1.92}, "O2": {"Vzz_1e21_V_per_m2": 13.8, "asymmetry": 0.79, "isotope": "17O", "quadrupole_coupling_size_MHz": 8.54, "highest_NQR_line_MHz": 2.34}, "O3": {"Vzz_1e21_V_per_m2": 12.7, "asymmetry": 0.82, "isotope": "17O", "quadrupole_coupling_size_MHz": 7.87, "highest_NQR_line_MHz": 2.15}}}, "ground_state": {"method": "r²SCAN+rVV10", "program": "dft", "energy_above_hull_meV_per_atom": 35, "magnetic_order": "none"}, "notes_on_the_results": {"notes": ["By Löwdin's projections, As's p orbital along the axis of Vzz holds 0.64 electrons, and the two across it 0.66 each on average. These counts move charge from anions to cations, so they compare only between sites with like neighbours, and to about 0.03 electron. In our tests an imbalance of under 0.2 electron followed the gradient poorly.", "Where the asymmetry is near 1, Vzz's sign and axis say little."]}, "run_times": {"this_property": ["r²SCAN+rVV10 single point with electric field gradients (20 atoms, 168 k-points): 16 s on 16 vCPUs (Intel Xeon).", "r²SCAN+rVV10 single point (20 atoms, 168 k-points): 17 s on 16 vCPUs (Intel Xeon).", "Together these used 8.8 vCPU-minutes."]}}